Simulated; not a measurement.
{"formula": "MnNbSe4", "space_group": "P2/m", "property": "electric field gradients and quadrupole couplings", "method": {"name": "r²SCAN+rVV10", "program": "dft", "known_error": "In our tests on 74 crystals, none a known magnet or with a U, 83 quadrupole couplings lay typically 10% from the measured ones, but small ones can be far off, and in four salts with nearly degenerate d orbitals Fe's Mössbauer splittings were mostly 1.6 to 3 times too large."}, "notes": ["The gradients are for atoms at rest. Vzz is the tensor's principal value of largest size. A coupling is the size of eQVzz/h, for the isotope's tabulated quadrupole moment Q (Stone, IAEA, INDC(NDS)-0833, 2021). A site's number counts its element's sites in the structure's order.", "The gradients are those of the magnetic state, whose order, uneven filling of the orbitals or slight distortion can give a site a gradient or an asymmetry that the structure's symmetry forbids. Where it makes a site's atoms differ, the largest is given. An NQR line leaves out the hyperfine field of that order, which would split it.", "The remaining notes are on the crystal's structure and ground state.", "Without a U, r²SCAN+rVV10 can turn an insulating sulfide or selenide with moments into a metal, as r²SCAN did GaV₄S₈ in our tests, though most such metals had no gap in HSE06 either.", "r²SCAN+rVV10 can give a metal moments that are too large, or that the real one lacks, and can choose the wrong order."], "caution": "Some of these results are doubtful; see the notes after them.", "structure": {"cell": {"a": 6.24, "b": 3.568, "c": 6.025, "beta": 90.11}, "sites": [["Mn", "1a", 0, 0, 0], ["Nb", "1e", 0.5, 0.5, 0], ["Se", "2m", 0.3264, 0, 0.7426], ["Se", "2n", 0.1639, 0.5, 0.2448]], "relaxed_in": "r²SCAN+rVV10", "starting_structure": "a calculated one from the Alexandria database"}, "values": {"sites": {"Mn": {"Vzz_1e21_V_per_m2": 2.08, "asymmetry": 0.25, "isotope": "55Mn", "quadrupole_coupling_size_MHz": 16.6, "highest_NQR_line_MHz": 4.92}, "Nb": {"Vzz_1e21_V_per_m2": 5.53, "asymmetry": 0.4, "Vzz_axis": "along b", "isotope": "93Nb", "quadrupole_coupling_size_MHz": 42.8, "highest_NQR_line_MHz": 7.04}, "Se1": {"Vzz_1e21_V_per_m2": 11.6, "asymmetry": 0.41}, "Se2": {"Vzz_1e21_V_per_m2": -15.0, "asymmetry": 0.19}}}, "ground_state": {"method": "r²SCAN+rVV10", "program": "dft", "energy_above_hull_meV_per_atom": 58, "magnetic_order": "ferromagnetic"}, "notes_on_the_results": {"notes": ["By Löwdin's projections, Nb's d orbitals hold 3.93 electrons, and dxy + dx²−y² − (dxz + dyz)/2 − dz² is +0.04, with z along the axis of Vzz. These counts move charge from anions to cations, so they compare only between sites with like neighbours, and to about 0.03 electron. A positive imbalance makes Vzz more positive, but uneven p orbitals, which aren't counted, often outweigh it.", "At Mn, Se1 and Se2, a coarser mesh of k-points may change the gradient by up to a quarter, or by 0.04 × 10²¹ V/m² where it is small."]}, "run_times": {"this_property": ["r²SCAN+rVV10 single point with electric field gradients, 2 runs (6 atoms, spin-polarised): 94 s (1,400 k-points) and 1.9 min (2,880 k-points) on 16 vCPUs.", "r²SCAN+rVV10 single point (6 atoms, 640 k-points, spin-polarised): 38 s on 16 vCPUs (AMD EPYC).", "Together these used 65 vCPU-minutes."]}}